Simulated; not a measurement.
{"formula": "SrGaMoO5", "space_group": "C2/c", "property": "infrared spectrum", "method": {"name": "r²SCAN+U (U = 2.7 eV on Mo), from the harmonic vibrations at Γ and the Born charges, with those charges from Berry phases, and with the electronic permittivity in HSE06", "program": "dft", "known_error": "In our tests of r²SCAN on 200 measured infrared and Raman lines of 41 crystals, half of the frequencies were within 1.6% and nine in ten within 7%, soft ones worst, but no intensity was compared with a measurement; none of those tests was on a magnet."}, "notes": ["In our tests HSE06's electronic permittivity was 5% below the measured one in MnO, and 7 to 25% below PBEsol+U's in four oxides.", "By symmetry, the optical modes are 9Ag + 12Bg, seen in Raman spectra alone; and 11Au + 13Bu, seen in infrared spectra alone.", "Only a few kinds of bond are examined in naming a mode's motion, so it may also stretch others.", "The lines are at their harmonic, transverse frequencies, and a negative one is imaginary. Stability away from Γ wasn't calculated. Intensities are areas, averaged over directions and for a mole of the formula as it's written. A relative one has the largest as 100, and is null where symmetry forbids the line. Brackets give the direction of the field that is absorbed. Only the main shares of the kinetic energy are given.", "The remaining notes are on the crystal's structure and ground state.", "The gap in r²SCAN+U may be too narrow, but a U on Mo or W can also open a gap in a crystal that is really a metal.", "r²SCAN+U can choose the wrong magnetic order, or give one to a crystal that really has none.", "A U can give moments to a compound with one d electron that really has none, as it does the metal SrVO₃, and VO₂, whose ions really pair."], "caution": "Some of these results are doubtful; see the notes after them.", "values": {"infrared_active_lines": 24, "strongest_line_cm-1": null, "as_calculated_for_the_unstable_structure": {"strongest_line_cm-1": 533, "its_intensity_km_per_mol": 2222, "total_intensity_km_per_mol": 10836, "highest_polar_longitudinal_frequency_cm-1": 811, "lines": [{"frequency_cm-1": -184, "symmetry": "Bg", "relative_intensity": null, "raman_active": true, "kinetic_energy": "O 81%"}, {"frequency_cm-1": 83, "symmetry": "Bg", "relative_intensity": null, "raman_active": true, "kinetic_energy": "Sr 72%"}, {"frequency_cm-1": 86, "symmetry": "Bu (⊥ b)", "relative_intensity": 8, "raman_active": false, "kinetic_energy": "Sr 62%, O 19%"}, {"frequency_cm-1": 113, "symmetry": "Bg", "relative_intensity": null, "raman_active": true, "kinetic_energy": "O 54%, Ga 32%"}, {"frequency_cm-1": 133, "symmetry": "Ag", "relative_intensity": null, "raman_active": true, "kinetic_energy": "Sr 58%, Ga 22%, O 19%"}, {"frequency_cm-1": 136, "symmetry": "Bu (⊥ b)", "relative_intensity": 5, "raman_active": false, "kinetic_energy": "Mo 38%, Sr 34%, O 16%"}, {"frequency_cm-1": 140, "symmetry": "Au (∥ b)", "relative_intensity": 0, "raman_active": false, "kinetic_energy": "Mo 42%, Sr 25%, Ga 19%"}, {"frequency_cm-1": 152, "symmetry": "Bu (⊥ b)", "relative_intensity": 34, "raman_active": false, "kinetic_energy": "O 38%, Mo 31%, Ga 28%"}, {"frequency_cm-1": 166, "symmetry": "Bg", "relative_intensity": null, "raman_active": true, "kinetic_energy": "Sr 79%, O 21%"}, {"frequency_cm-1": 167, "symmetry": "Bu (⊥ b)", "relative_intensity": 3, "raman_active": false, "kinetic_energy": "Mo 34%, Sr 31%, O 21%"}, {"frequency_cm-1": 191, "symmetry": "Au (∥ b)", "relative_intensity": 0, "raman_active": false, "kinetic_energy": "O 45%, Sr 33%, Mo 17%"}, {"frequency_cm-1": 192, "symmetry": "Bg", "relative_intensity": null, "raman_active": true, "kinetic_energy": "O 64%, Ga 18%, Sr 18%"}, {"frequency_cm-1": 194, "symmetry": "Ag", "relative_intensity": null, "raman_active": true, "kinetic_energy": "Ga 40%, Sr 35%, O 25%"}, {"frequency_cm-1": 213, "symmetry": "Bu (⊥ b)", "relative_intensity": 8, "raman_active": false, "kinetic_energy": "O 52%, Ga 29%"}, {"frequency_cm-1": 226, "symmetry": "Bg", "relative_intensity": null, "raman_active": true, "kinetic_energy": "Ga 48%, O 44%"}, {"frequency_cm-1": 235, "symmetry": "Ag", "relative_intensity": null, "raman_active": true, "kinetic_energy": "O 90%"}, {"frequency_cm-1": 238, "symmetry": "Au (∥ b)", "relative_intensity": 13, "raman_active": false, "kinetic_energy": "O 57%, Mo 21%"}, {"frequency_cm-1": 273, "symmetry": "Bu (⊥ b)", "relative_intensity": 53, "raman_active": false, "kinetic_energy": "O 82%"}, {"frequency_cm-1": 274, "symmetry": "Au (∥ b)", "relative_intensity": 0, "raman_active": false, "kinetic_energy": "Mo 44%, O 43%"}, {"frequency_cm-1": 294, "symmetry": "Bg", "relative_intensity": null, "raman_active": true, "kinetic_energy": "O 53%, Ga 46%"}, {"frequency_cm-1": 297, "symmetry": "Bu (⊥ b)", "relative_intensity": 3, "raman_active": false, "kinetic_energy": "O 54%, Mo 36%"}, {"frequency_cm-1": 310, "symmetry": "Au (∥ b)", "relative_intensity": 20, "raman_active": false, "kinetic_energy": "O 57%, Mo 40%"}, {"frequency_cm-1": 311, "symmetry": "Ag", "relative_intensity": null, "raman_active": true, "kinetic_energy": "O 99%"}, {"frequency_cm-1": 333, "symmetry": "Bu (⊥ b)", "relative_intensity": 28, "raman_active": false, "kinetic_energy": "O 84%"}, {"frequency_cm-1": 354, "symmetry": "Ag", "relative_intensity": null, "raman_active": true, "kinetic_energy": "O 91%"}, {"frequency_cm-1": 359, "symmetry": "Bu (⊥ b)", "relative_intensity": 24, "raman_active": false, "kinetic_energy": "Mo 41%, O 34%, Ga 25%"}, {"frequency_cm-1": 375, "symmetry": "Au (∥ b)", "relative_intensity": 22, "raman_active": false, "kinetic_energy": "O 70%, Mo 27%"}, {"frequency_cm-1": 384, "symmetry": "Bg", "relative_intensity": null, "raman_active": true, "kinetic_energy": "O 92%"}, {"frequency_cm-1": 393, "symmetry": "Ag", "relative_intensity": null, "raman_active": true, "kinetic_energy": "O 84%, Ga 16%"}, {"frequency_cm-1": 408, "symmetry": "Au (∥ b)", "relative_intensity": 0, "raman_active": false, "kinetic_energy": "O 55%, Mo 24%, Ga 21%"}, {"frequency_cm-1": 442, "symmetry": "Au (∥ b)", "relative_intensity": 17, "raman_active": false, "kinetic_energy": "O 80%, Mo 19%", "motion": "stretches Mo–O"}, {"frequency_cm-1": 445, "symmetry": "Bu (⊥ b)", "relative_intensity": 16, "raman_active": false, "kinetic_energy": "O 71%, Ga 15%", "motion": "stretches Mo–O"}, {"frequency_cm-1": 453, "symmetry": "Au (∥ b)", "relative_intensity": 5, "raman_active": false, "kinetic_energy": "O 67%, Mo 32%"}, {"frequency_cm-1": 462, "symmetry": "Ag", "relative_intensity": null, "raman_active": true, "kinetic_energy": "O 99%"}, {"frequency_cm-1": 469, "symmetry": "Bg", "relative_intensity": null, "raman_active": true, "kinetic_energy": "O 89%"}, {"frequency_cm-1": 499, "symmetry": "Bg", "relative_intensity": null, "raman_active": true, "kinetic_energy": "O 100%"}, {"frequency_cm-1": 533, "symmetry": "Bu (⊥ b)", "relative_intensity": 100, "raman_active": false, "kinetic_energy": "O 98%", "motion": "stretches Mo–O"}, {"frequency_cm-1": 587, "symmetry": "Bu (⊥ b)", "relative_intensity": 68, "raman_active": false, "kinetic_energy": "O 93%", "motion": "stretches Ga–O and Mo–O"}, {"frequency_cm-1": 610, "symmetry": "Au (∥ b)", "relative_intensity": 42, "raman_active": false, "kinetic_energy": "O 92%", "motion": "stretches Ga–O"}, {"frequency_cm-1": 634, "symmetry": "Ag", "relative_intensity": null, "raman_active": true, "kinetic_energy": "O 93%", "motion": "stretches Ga–O"}, {"frequency_cm-1": 643, "symmetry": "Bu (⊥ b)", "relative_intensity": 16, "raman_active": false, "kinetic_energy": "O 91%", "motion": "stretches Ga–O"}, {"frequency_cm-1": 647, "symmetry": "Bg", "relative_intensity": null, "raman_active": true, "kinetic_energy": "O 91%", "motion": "stretches Ga–O and Mo–O"}, {"frequency_cm-1": 766, "symmetry": "Au (∥ b)", "relative_intensity": 0, "raman_active": false, "kinetic_energy": "O 96%", "motion": "stretches Mo–O and Ga–O"}, {"frequency_cm-1": 799, "symmetry": "Bg", "relative_intensity": null, "raman_active": true, "kinetic_energy": "O 98%", "motion": "stretches Mo–O"}, {"frequency_cm-1": 806, "symmetry": "Ag", "relative_intensity": null, "raman_active": true, "kinetic_energy": "O 100%", "motion": "stretches Mo–O and Ga–O"}]}}, "structure": {"cell": {"a": 6.893, "b": 9.213, "c": 7.486, "beta": 114.72}, "sites": [["Sr", "4e", 0, 0.326, 0.25], ["Ga", "4e", 0, 0.6903, 0.25], ["Mo", "4a", 0, 0, 0], ["O", "4e", 0, 0.0563, 0.25], ["O", "8f", 0.0946, 0.2046, 0.5946], ["O", "8f", 0.2049, 0.4405, 0.9069]], "relaxed_in": "r²SCAN+U (U = 2.7 eV on Mo)", "starting_structure": "a calculated one from the Alexandria database"}, "ground_state": {"method": "r²SCAN+U", "program": "dft", "energy_above_hull_meV_per_atom": 66, "magnetic_order": "antiferromagnetic"}, "notes_on_the_results": {"notes": ["No line or strength counts as a value, since the structure is unstable.", "The Born charges, as means over directions and each element's atoms, are 2.51 for Sr, 3.28 for Ga, 7.15 for Mo and −2.59 for O. A line's dipole needn't follow from the mean Born charges, since their principal values run from 5.47 to 8.93 for Mo and from −6.76 to −0.99 for O.", "An imaginary frequency means that in r²SCAN+U the crystal would distort along that vibration. Moving the atoms along the vibration at 184i cm⁻¹ would lower the space group to P-1."]}, "run_times": {"this_property": ["r²SCAN+U finite-difference Γ-point phonons with their ground state (32 atoms, 60 k-points, spin-polarised): 33 min on 16 vCPUs (Intel Xeon).", "r²SCAN+U single point with Berry-phase polarisation, 25 runs (32 atoms, 120 k-points, spin-polarised): 42 s to 4.6 min each on 16 vCPUs, summing to 77 min.", "HSE06 single point (32 atoms, 24 k-points, spin-polarised): 18 min on 16 vCPUs (Intel Xeon).", "HSE06 DFPT permittivity and Born charges with their ground state (32 atoms, 24 k-points, further k-points of its own for the field's response, spin-polarised): 52 min on 32 vCPUs (Intel Xeon).", "Together these used 62 vCPU-hours."]}}